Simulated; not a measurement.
{"formula": "AuSnF", "space_group": "C2", "property": "plasma frequency and Fermi velocity", "method": {"name": "r²SCAN", "program": "The DFT code and BoltzTraP2 26.3.1", "known_error": "In our tests on 28 metals, its plasma frequencies missed the measured ones by 13% in the median and were mostly too high, most of all in the magnets Fe and FeSn, at 1.7 and 2.6 times the measured."}, "notes": ["BoltzTraP2 interpolated the bands from 472 irreducible k-points. The sums over the Fermi surface are at 300 K, without spin–orbit coupling. The plasma frequency is Drude's, unscreened. All electrons are taken to have one mean free path λ, which isn't calculated. Correlations that make electrons heavier are left out."], "values": {"plasma_frequency_eV": 3.85, "rms_fermi_velocity_1e5_m_per_s": 7.46, "resistivity_times_mean_free_path_1e-16_ohm_m2": 27.5, "lowest_plasma_frequency_eV": 2.76, "highest_plasma_frequency_eV": 4.31, "resistivity_times_mean_free_path_along_best_axis_1e-16_ohm_m2": 23.9, "resistivity_times_mean_free_path_along_worst_axis_1e-16_ohm_m2": 38.3}, "structure": {"cell": {"a": 8.464, "b": 4.884, "c": 6.289, "beta": 114.94}, "sites": [["Au", "4c", 0.157, 0, 0.4668], ["Sn", "2a", 0, 0.1296, 0], ["Sn", "2b", 0, 0.501, 0.5], ["F", "4c", 0.1286, 0.4532, 0.9171]], "relaxed_in": "r²SCAN", "starting_structure": "a calculated one from the Alexandria database"}, "ground_state": {"method": "r²SCAN", "program": "dft", "energy_above_hull_meV_per_atom": 70, "magnetic_order": "none"}, "notes_on_the_results": {"notes": ["The plasma frequency is 4.31 eV at 3° from a, 4.26 along b and 2.76 at 3° from the normal to the ab plane, with a root mean square of 3.85. On their own k-mesh, these sums have 0.20 states per eV and atom at the Fermi level.", "The resistivity times λ is 23.9 × 10⁻¹⁶ Ω m² at 6° from a, 24.3 along b and 38.3 at 6° from the normal to the ab plane, with a harmonic mean of 27.5."]}, "run_times": {"this_property": ["r²SCAN single point with band energies (6 atoms, 384 k-points, bands at 196 k-points): 38 s on 4 vCPUs (AMD EPYC).", "r²SCAN single point with band energies, 2 runs (6 atoms, 384 k-points): 14 s (bands at 472 k-points) and 15 s (bands at 320 k-points) on 16 vCPUs (AMD EPYC).", "BoltzTraP2, band interpolation and Boltzmann transport, 2 runs (6 atoms, 3 bands): 7 s (472 irreducible k-points) and 8 s (196 irreducible k-points) on 4 vCPUs (AMD EPYC).", "Together these used 11 vCPU-minutes."]}}